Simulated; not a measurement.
{"formula": "ZnBe3O4", "space_group": "I-42m", "property": "vacancy", "of": {"defect": "Be vacancy", "site": ["Be", "2b", 0, 0, 0.5], "charge": 0}, "method": {"name": "r²SCAN supercell, relaxed in a fixed cell", "program": "dft", "known_error": "In 25 pure metals the vacancy's energy was 0.3 eV from the measured one on average and up to 1.1 eV off, and five vacancies other than O's in compounds with a gap were 0.2 to 1.1 eV too low; no alloy or metallic compound was checked, and of magnetic compounds only two oxides, whose O vacancies were 0.3 and 0.9 eV too high."}, "notes": ["It is in a supercell of 128 atoms that repeats every 11.2 Å.", "In the compound the chemical potential of Be is at most its element's, and wherever it is lower, the vacancy costs less by as much.", "Only the neutral defect was calculated, though in a crystal with a gap a charged one may cost less.", "An element's sites are numbered in the order in which the structure lists them.", "The remaining notes are on the crystal's structure and ground state.", "The gap in r²SCAN is typically 20 to 30% too narrow, by our tests."], "caution": "Some of these results are doubtful; see the notes after them.", "structure": {"cell": {"a": 4.021, "c": 7.839}, "sites": [["Zn", "2a", 0, 0, 0], ["Be", "2b", 0, 0, 0.5], ["Be", "4d", 0, 0.5, 0.25], ["O", "8i", 0.2209, 0.2209, 0.3631]], "relaxed_in": "r²SCAN", "starting_structure": "a calculated one from the Materials Project"}, "values": {"formation_energy_with_its_atom_put_in_its_element_eV": 8.46, "the_same_with_no_atom_moved_eV": 9.32, "element_as": "hcp Be (space group P6_3/mmc)", "change_of_net_moment_muB": 2.0}, "ground_state": {"method": "r²SCAN", "program": "dft", "energy_above_hull_meV_per_atom": 83, "magnetic_order": "none"}, "notes_on_the_results": {"notes": ["Of the sites that DFT relaxed, the cheapest is Be1.", "Relaxing moves the nearest atoms: 4 O by 0.16 Å outwards.", "The crystal's gap in r²SCAN is 5.16 eV, and the vacancy leaves 2.0 empty states in it, about 0.9 eV above the valence band. Its filled levels lie up to about 0.1 eV above the valence band.", "Many real oxides, nitrides and halides trap a hole on one or two anions beside a cation's vacancy, and a functional without exact exchange tends to spread it. So such a vacancy's empty levels may lie much deeper in the gap, and nothing here shows that it is a shallow acceptor.", "A learned potential (PET-OMat) gave DFT its first guesses, and looked for other minima only at other sites. Four further starting structures for DFT had a new bond between two of the vacancy's anions. Those gave no clearly lower form. Also relaxed: Be2 from its first guess, 0.03 eV higher (its largest move is O's 0.31 Å); Be2 from a starting structure with bonded anions, 1.17 eV higher (its largest move is O's 0.98 Å, its shortest new contact is O–O at 1.52 Å and its highest filled level lies about 0.6 eV above the valence band); Be2 from a starting structure with bonded anions, 1.61 eV higher (its largest move is O's 0.71 Å, its shortest new contact is O–O at 1.50 Å and its highest filled level lies about 0.6 eV above the valence band); Be1 from a starting structure with bonded anions, 1.62 eV higher."]}, "run_times": {"this_property": ["The learned potential PET-OMat, relaxations of a supercell with a vacancy (127 atoms, 2 defect positions): 52 s on 16 vCPUs (Intel Xeon).", "r²SCAN relaxation in a fixed cell, 12 runs (2×2×2 k-mesh): from 20 s (127 atoms, 6 steps) to 87 s (127 atoms, 11 steps) on 16 vCPUs, summing to 9.3 min.", "r²SCAN single point, 26 runs (127 atoms, spin-polarised): from 19 s (2×2×2 k-mesh) to 85 s (16 k-points) on 16 vCPUs, summing to 20 min.", "r²SCAN single point, 2 runs (8 atoms): 6 s (256 k-points) and 7 s (128 k-points) on 4 vCPUs (Intel Xeon).", "Together these used 8.2 vCPU-hours.", "Its runs, timed or not, include those on the perfect crystal, but not any shared ones behind its element's energy."]}}